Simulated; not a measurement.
{"formula": "Sr2LaPtO6", "space_group": "Fm-3m", "property": "relaxed structure and formation energy", "method": {"name": "r²SCAN", "program": "our DFT code", "known_error": "On oxides and halides in our tests, it missed measured formation enthalpies by 0.07 eV per atom and volumes by 1% on average. Its competing phases and elements may have used any of our builds. Put on one zero, their energies agreed within 0.13 meV per atom in nine of ten, but about one magnetic run in fifty ended in another state."}, "notes": ["A learned potential took the relaxation's first steps, and DFT finished it. No distortion of lower symmetry was looked for, except any that an order of spins or orbitals brings, so the crystal may be unstable against one.", "The values with spin–orbit coupling rest on a further run, with no atom moved and the spins started along c. All the others leave it out. In our tests on six compounds, our DFT code and VASP differed by 0.01 eV per atom on average in the coupling's effect on the formation energy.", "The hull is built from a list of measured and predicted phases of these elements, in the same method. Most of those were relaxed by a learned potential and then loosely by DFT, which in a few left the potential's cell as it was.", "In our tests the cohesive energies of 22 transition metals missed by 0.4 eV per atom on average, and a compound carries its elements' errors in proportion.", "The states at the Fermi level are averaged over about 0.1 eV.", "The formation energy is relative to fcc Sr (ferromagnetic in r²SCAN, unlike the real metal; the moments lower that metal by about 8 meV per Sr atom), double hcp La, fcc Pt and O₂ molecules.", "Our list of phases has no other structure of this formula, so none was compared.", "Without a U, r²SCAN can turn an insulating oxide or halide with moments into a metal.", "The magnetic orders were compared without spin–orbit coupling, which is strong on Pt, and can change which is lowest.", "r²SCAN can give a metal moments that are too large, or that the real one lacks, and can choose the wrong order."], "caution": "Some of these results are doubtful; see the notes after them.", "structure": {"cell": {"a": 8.486}, "sites": [["Sr", "8c", 0.25, 0.25, 0.25], ["La", "4a", 0, 0, 0], ["Pt", "4b", 0.5, 0.5, 0.5], ["O", "24e", 0.2699, 0, 0]], "relaxed_in": "r²SCAN", "before_relaxation": {"source": "a calculated one from the Alexandria database", "space_group": "Fm-3m", "cell": {"a": 8.554}, "sites": [["Sr", "8c", 0.25, 0.25, 0.25], ["La", "4a", 0, 0, 0], ["Pt", "4b", 0.5, 0.5, 0.5], ["O", "24e", 0.2683, 0, 0]]}}, "values": {"formation_energy_eV_per_atom": -2.315, "energy_above_hull_meV_per_atom": 118, "cohesive_energy_eV_per_atom": 5.34, "band_gap_eV": 0.0, "states_at_fermi_level_per_eV_per_atom": 0.4, "unenhanced_sommerfeld_coefficient_mJ_per_K2_per_mol_of_atoms": 0.94, "density_g_per_cm3": 6.58, "volume_Å3_per_atom": 15.28, "magnetic_order": "ferromagnetic", "kind_of_order_is_decided_in_this_method": true, "net_moment_μB_per_formula_unit": 1.0, "formation_energy_with_spin_orbit_eV_per_atom": -2.339, "band_gap_with_spin_orbit_eV": 0.0, "states_at_fermi_level_with_spin_orbit_per_eV_per_atom": 0.47, "dimensions_of_bonding": 3, "is_polar": false, "nearest_neighbours_Å": {"Pt–O": 1.95, "La–O": 2.29, "Sr–O": 3.01}, "neighbours": {"Sr": "12 O at 3.01 Å [SrO₁₂ cuboctahedron]", "La": "6 O at 2.29 Å [LaO₆ octahedron]", "Pt": "6 O at 1.95 Å [PtO₆ octahedron]", "O": "1 Pt at 1.95 Å, 1 La at 2.29 Å and 4 Sr at 3.01 Å"}, "shortest_distances_of_other_pairs_Å": {"Sr–La": 3.67, "Sr–Pt": 3.67}, "lowest_mixture_of_other_formulas": [{"formula": "Sr4PtO6", "space_group": "R-3c", "share_of_atoms": 0.5, "formation_energy_eV_per_atom": -2.488, "structure_is_from": "the Materials Project"}, {"formula": "La3Pt3O11", "space_group": "Pn-3", "share_of_atoms": 0.309, "formation_energy_eV_per_atom": -2.091, "structure_is_from": "the Materials Project"}, {"formula": "La2O2(O2)", "space_group": "C2/m", "share_of_atoms": 0.136, "formation_energy_eV_per_atom": -3.141, "structure_is_by_analogy": true}, {"formula": "SrO2", "space_group": "C2/c", "share_of_atoms": 0.054, "formation_energy_eV_per_atom": -2.097, "structure_is_from": "OQMD"}], "energy_above_that_mixture_meV_per_atom": 118}, "notes_on_the_results": {"notes": ["Through its 12 O, Sr shares faces with 6 Sr, 4 La and 4 Pt, and corners with 12 Sr. Through its 6 O, La shares faces with 8 Sr, and corners with 6 Pt. Through its 6 O, Pt shares faces with 8 Sr, and corners with 6 La.", "The SrO₂ in the mixture lies 9 meV per atom below a measured form, which is in space group I4/mmm (COD 1010114).", "The Pt ions lie on a symmetry axis and, by a rough count from the net moment, may have their d level partly filled. Uniform strains that split it led to no clearly lower state, but no run started from a Jahn–Teller distortion that alternates from ion to ion. So r²SCAN could have missed a gap that needs such a distortion, or an order of the orbitals or charges.", "Spin–orbit coupling takes its largest spin moment from 0.37 to 0.08 μB."]}, "run_times": {"relaxation_and_ground_state": ["The learned potential PET-MAD, first guess at the structure, which DFT may not use (10 atoms): 12 s on 4 vCPUs (AMD EPYC).", "Our DFT code, r²SCAN single point, 12 runs: from 5 s (10 atoms, 4×4×4 k-mesh, spin-polarised) to 16 s (10 atoms, 8×8×8 k-mesh, spin-polarised) on 4 vCPUs, summing to 1.9 min.", "Our DFT code, r²SCAN single point, 4 runs (spin-polarised): from 10 s (20 atoms, 108 k-points, light settings) to 55 s (40 atoms, 128 k-points) on 16 vCPUs, summing to 2.1 min.", "Our DFT code, r²SCAN relaxation, 3 runs (spin-polarised): from 7 s (10 atoms, 7×7×7 k-mesh, 5 steps) to 48 s (40 atoms, 72 k-points, 5 steps) on 16 vCPUs, summing to 67 s.", "Our DFT code, r²SCAN single point with band energies (10 atoms, 8×8×8 k-mesh, bands at 68 k-points, spin-polarised): 14 s on 16 vCPUs (Intel Xeon).", "Our DFT code, r²SCAN single point with band energies (10 atoms, 8×8×8 k-mesh, bands at 12 k-points, spin-polarised): 9 s on 4 vCPUs (AMD EPYC).", "Our DFT code, r²SCAN single point with density of states (10 atoms, 5×5×5 k-mesh, 10×10×10 k-mesh for the density of states, spin-polarised): 14 s on 4 vCPUs (Intel Xeon).", "Our DFT code, r²SCAN+SOC single point with density of states, 2 runs (10 atoms, 5×5×5 k-mesh, 10×10×10 k-mesh for the density of states): 30 to 40 s each on 16 vCPUs.", "Our DFT code, r²SCAN+SOC single point with density of states (10 atoms, 5×5×5 k-mesh, 10×10×10 k-mesh for the density of states): 57 s on 16 vCPUs (AMD EPYC).", "Together these used 98 vCPU-minutes."]}}